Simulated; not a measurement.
{"formula": "TaTe4", "space_group": "P4/mcc", "property": "Seebeck coefficient against doping and temperature", "of": {"carriers": "electrons"}, "method": {"name": "Boltzmann equation at a constant relaxation time, on HSE06's bands with spin–orbit coupling, as our own script fitted them to its levels and r²SCAN's", "program": "The DFT code and BoltzTraP2 26.3.1", "known_error": "In our tests on five undoped semimetals at 300 K, it had the wrong sign in two, and missed the measured coefficients by 8 to 79 μV/K, while it gave another, Fe₂VAl, a false gap of about 1 eV. In later tests with the DFT code on ScAs and WSi₂, whose bands overlap by over 1 eV, it had the right signs, and missed their small coefficients by up to 7 μV/K. Our only test on a doped crystal whose bands overlap by over 0.1 eV in r²SCAN was Cu₃SbSe₄, which is really a semiconductor, and there it missed measured coefficients by up to 370 μV/K."}, "notes": ["Each mass is that of one parabolic band with as many electrons and the same conductivity or Seebeck coefficient. Those are of the electrons alone, and count the undoped crystal's own among them.", "The values without an axis are for grains of all orientations side by side.", "While one sign of carrier conducts, the coefficient depends on how the relaxation time changes with energy, and not on its length. The second set of values has scattering in proportion to the density of states, which in doped crystals missed measurements by more, nearly always falling short, and sometimes had the wrong sign. Among undoped semimetals it had the measured sign in CoSi, NbP, NbAs, TaAs and ScAs, but on r²SCAN's bands not in Fe₂VAl.", "Doping only moves the Fermi level in the static crystal's bands, which is crude at 10²¹ per cm³. Phonon drag and polarons are left out, and whether the crystal can be so doped or so heated isn't calculated.", "The remaining notes are on the crystal's structure and ground state.", "A real form can lie above another if it is made at high pressure or temperature. DFT can also misrank two forms, as r²SCAN puts rutile above anatase, and hcp Co above bcc."], "caution": "Some of these results are doubtful; see the notes after them.", "structure": {"cell": {"a": 6.551, "c": 6.859}, "sites": [["Ta", "2a", 0, 0, 0.25], ["Te", "8m", 0.1419, 0.3243, 0]], "relaxed_in": "r²SCAN+rVV10", "starting_structure": "a calculated one from the Materials Project"}, "values": {"net_doping_per_cm3": [1e+18, 1e+19, 1e+20, 1e+21], "seebeck_coefficient_microvolt_per_K": {"300 K": [-4, -4, -4, -5], "600 K": [-8, -8, -8, -6], "900 K": [-11, -10, -10, -6]}, "seebeck_coefficient_with_scattering_by_density_of_states_microvolt_per_K": {"300 K": [5, 5, 5, -1], "600 K": [6, 6, 6, 4], "900 K": [7, 7, 8, 11]}, "seebeck_coefficient_by_axis_microvolt_per_K": {"a": {"300 K": [-14, -14, -15, -15], "600 K": [-28, -28, -28, -25], "900 K": [-37, -37, -37, -31]}, "c": {"300 K": [3, 3, 4, 5], "600 K": [6, 7, 7, 13], "900 K": [10, 10, 11, 19]}}, "conductivity_over_relaxation_time_1e18_per_ohm_m_s": {"300 K": [130, 130, 130, 140], "600 K": [130, 130, 130, 130], "900 K": [130, 130, 130, 130]}, "conductivity_over_relaxation_time_by_axis_1e18_per_ohm_m_s": {"a": {"300 K": [81, 81, 83, 100], "600 K": [82, 82, 83, 100], "900 K": [82, 82, 84, 99]}, "c": {"300 K": [220, 220, 220, 210], "600 K": [220, 220, 220, 200], "900 K": [210, 210, 210, 200]}}, "undoped_seebeck_coefficient_microvolt_per_K": {"300 K": -4, "600 K": -8, "900 K": -11}, "undoped_seebeck_coefficient_with_scattering_by_density_of_states_microvolt_per_K": {"300 K": 5, "600 K": 6, "900 K": 7}, "undoped_seebeck_coefficient_by_axis_microvolt_per_K": {"a": {"300 K": -14, "600 K": -28, "900 K": -37}, "c": {"300 K": 3, "600 K": 6, "900 K": 10}}, "undoped_conductivity_over_relaxation_time_1e18_per_ohm_m_s": {"300 K": 130, "600 K": 130, "900 K": 130}, "undoped_conductivity_over_relaxation_time_by_axis_1e18_per_ohm_m_s": {"a": {"300 K": 81, "600 K": 81, "900 K": 82}, "c": {"300 K": 220, "600 K": 220, "900 K": 210}}, "undoped_carriers_of_each_sign_per_cm3": {"300 K": 1.2e+21, "600 K": 1.2e+21, "900 K": 1.3e+21}, "fermi_level_above_the_conduction_band_bottom_eV": {"300 K": [0.52, 0.52, 0.53, 0.63], "600 K": [0.52, 0.52, 0.53, 0.63], "900 K": [0.51, 0.51, 0.52, 0.62]}, "conductivity_mass_in_electron_masses": {"300 K": [0.49, 0.49, 0.5, 0.55], "600 K": [0.5, 0.5, 0.5, 0.56], "900 K": [0.52, 0.52, 0.53, 0.6]}, "seebeck_mass_in_electron_masses": {"300 K": [0.68, 0.69, 0.7, 0.79], "600 K": [0.67, 0.67, 0.67, 0.67], "900 K": [0.64, 0.64, 0.64, 0.59]}, "highest_power_factor_over_relaxation_time_1e10_W_per_m_K2_s": {"300 K": 0.4, "600 K": 0.84, "900 K": 1.4}, "doping_at_that_power_factor_per_cm3": {"300 K": 8e+20, "600 K": 1e+17, "900 K": 1e+17}, "seebeck_coefficient_at_that_power_factor_microvolt_per_K": {"300 K": -5, "600 K": -8, "900 K": -11}, "overlap_of_these_bands_eV": 1.01}, "ground_state": {"method": "r²SCAN+rVV10", "program": "dft", "energy_above_hull_meV_per_atom": 17, "magnetic_order": "none"}, "notes_on_the_results": {"notes": ["The bands are r²SCAN's, corrected by a fit to HSE06's own levels at 60 k-points. Near the edges the fit misses a point that is left out of it by about 15 meV, on average.", "The bands have an overlap of 1.01 eV, against an overlap of 0.82 eV in r²SCAN with spin–orbit coupling. A narrow gap or an overlap can change much with the method, and these results with it.", "Within 0.3 eV of their bottom, the conduction bands have minima at a point near k = (0.5, 0.23, 0) (4 valleys) and at A (one valley, 0.29 eV higher). Here k is in the reciprocal axes of the conventional cell. Valleys with a barrier of under 15 meV between them count as one.", "BoltzTraP2 interpolated the bands from 621 k-points that symmetry leaves distinct, and misses further points in and around the overlap by about 5 meV.", "If the real crystal has a gap, even HSE06 may leave it too narrow or closed, since the structure was relaxed without one, which can move the bonds that set it.", "The undoped crystal's own electrons and holes change the coefficient by 10 μV/K or more up to 10²¹ per cm³ at 300 K, up to 10²¹ at 600 K and up to 10²¹ at 900 K, and the second set's often at heavier doping and lower temperature too. Those values hang on the overlap, and on giving electrons and holes the same relaxation time.", "The undoped values hang on the overlap, and the coefficient above all on the assumption that electrons and holes have the same relaxation time. At 300, 600 and 900 K the two sets disagree even in its sign, so the bands alone don't settle it.", "The highest power factor is sought among the dopings of 10¹⁷ to 10²¹ per cm³ that give the coefficient the carriers' own sign, and leave the Fermi level within 0.5 eV of the overlap. At 600 and 900 K it is still rising at one of those limits. At 300, 600 and 900 K its coefficient is under 100 μV/K in size, so the carriers' own conduction of heat would leave a poor thermoelectric.", "The remaining notes are on the crystal's structure and ground state.", "The crystal lies 17 meV per atom above another structure of this formula, one from the Materials Project in space group P4/ncc."]}, "run_times": {"this_property": ["r²SCAN single point, 2 runs (10 atoms): 6 s (36 k-points) and 16 s (320 k-points) on 4 vCPUs (AMD EPYC).", "r²SCAN single point with band energies (10 atoms, 150 k-points, bands at 98 k-points): 11 s on 16 vCPUs (AMD EPYC).", "r²SCAN+SOC single point with band energies, 13 runs (10 atoms, 192 k-points): from 16 s (bands at 7 k-points) to 93 s (bands at 84 k-points) on 16 vCPUs, summing to 9.3 min.", "Gaussian-process model of a hybrid's correction to the bands, 5 runs: 1 to 2 s each on 4 vCPUs (AMD EPYC), summing to 9 s.", "HSE06+SOC single point with band energies, 8 runs (10 atoms, 3×3×3 k-mesh, light settings): from 3.1 min (bands at 6 k-points) to 16 min (bands at 9 k-points) on 32 vCPUs, summing to 48 min.", "BoltzTraP2, band interpolation and Boltzmann transport (10 atoms, 12 bands, 621 irreducible k-points): 10 s on 4 vCPUs (AMD EPYC).", "BoltzTraP2, band interpolation and search for valleys (10 atoms, 12 bands, 621 irreducible k-points): 9 s on 4 vCPUs (AMD EPYC).", "Together these used 28 vCPU-hours."]}}